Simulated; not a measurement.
{"film": "amorphous InGaZnO₄ (cooled at 3 K/ps)", "defect": "an oxygen vacancy", "method": "Plane-wave PAW DFT in VASP 6.6.1, with the potentials In_d, Ga_d_GW, Zn, O and H, at 450 eV, in a periodic amorphous cell of about 72 metal atoms, made self-consistent at the one k-point (¼, ¼, ¼). Each run begins with a rough one in PBEsol, which in a charged cell gives a BRMIX warning, as it starts from neutral atoms. Every run is a single point at a structure that r²SCAN relaxed in our DFT code, in a cell that a learned potential had quenched. A defect's structure is a minimum from a search about one site. It needn't be the lowest there, nor its charge the stable one. The cell has one defect for about 100 O, and a uniform background cancels any charge. Its O are matched to the perfect film's by the least movement, which also names any vacant site, and a distance from the defect is from the nearest of that site and its H. r²SCAN and LAK are meta-GGAs, and HSE06 is a screened hybrid. A hyperfine coupling, as ESR or ENDOR sees it, is between the cell's one unpaired electron and a nucleus, with the atoms at rest, scalar relativity and no spin–orbit coupling. It has an isotropic (Fermi contact) part and a dipolar one, and its principal values include both. The core's polarisation is included for O, and left out for the metals. The nuclear g-factors are 5.586 for ¹H, −0.758 for ¹⁷O, 1.231 for ¹¹⁵In, 1.344 for ⁶⁹Ga and 0.350 for ⁶⁷Zn, from PySCF's table. An atom's spin is that within its own sphere, so the atoms' spins add up to less than one, and H's small sphere holds only about 37% of a neutral H atom's. The spread is the share of the atoms over which the spin lies, by the participation ratio of their spins' sizes. The pattern's standard deviation is that in field of all the ESR lines together, resolved splittings included, from the couplings of all the cell's In, Ga and H, taken as those isotopes, over all directions, at a g of 2 and in a much greater field. It isn't one line's width, and where one nucleus gives most of it, ESR may see separate lines. In, Ga and Zn count as bonded to O within 2.65, 2.35 and 2.5 Å, and to H within 2.45, 2.2 and 2.25, and H to O within 1.3.", "film's_making": "The film is modelled by 8 cubic, periodic and stoichiometric cells of 168 atoms, with no surface and no hydrogen of their own. A learned potential cooled each from a melt, at 3 K/ps from 1,900 to 700 K, at no pressure. r²SCAN relaxed the cells to zero pressure, though a cube keeps a shear stress of about 1 GPa, and aged them: it put a vacancy (neutral, and +2) or a proton at each O, or a hydride beside each metal atom, relaxed, undid that and relaxed again, and kept any form that was over 0.04 eV lower with no O–O or metal–metal bond. A wider search can still find lower ones. A sputtered or ALD film isn't made so, and its structure may differ.", "known_errors": "Such a form is almost never the stable one, and many sites have none. Of about 2,100, 99% lay over the mean of the two neighbouring charges in HSE06, and a neutral H atom by 1.7 to 3.2 eV. In eight small radicals in r²SCAN, each element's largest principal values were on average within 3% of those of PySCF with all electrons. In another, whose spin lies in a p orbital of O, r²SCAN's isotropic part there was 50% too large, and HSE06's 4%. At a Zn with spin in its d shell, the core's term that is left out can exceed the isotropic coupling. In six defects' cells in r²SCAN, four k-points moved the largest isotropic coupling by at most 3%, though in three the gap closed, so a larger cell, which wasn't tried, might not hold the electron so. LAK's and HSE06's values are at r²SCAN's structure, and would differ at their own. No second code has repeated a film.", "lab_check": "Against the largest principal values at ten nuclei, of interstitial Zn in ZnSe, H in CaF₂, muonium in MgO and the radicals ZnH, GaO and InO, HSE06's median miss was 5%, with eight within 30%, which passes our bars of 15% and three quarters. r²SCAN's was 5%, and LAK's 6%. But the only Ga and In among them, in GaO and InO, were 46 and 68% too small in HSE06, 30 and 44% in r²SCAN, and 10 and 12% in LAK. We found no measured coupling of a vacancy, or in a film.", "series": "Hyperfine couplings: oxygen vacancies in amorphous InGaZnO₄ (cooled at 3 K/ps)", "cell": {"name": "cell 4, site 88", "atoms_with_no_defect": "In24 Ga24 Zn24 O96", "side_Å": 12.76, "film's_density_g/cm³": 5.88}, "charge": "+1", "metals_about_the_vacant_site_in_the_perfect_film": "In2Ga", "atoms_within_4_Å_of_the_defect_or_described_below,_by_their_numbers_in_this_cell,_xyz_in_Å": "the vacant site: 0.00 0.00 0.00; In 2: -0.01 0.12 -1.96; Ga 47: 0.70 1.44 1.21; O 84: -1.03 1.62 0.66; In 20: 0.98 -1.80 0.36; O 103: 1.97 -0.06 1.23; O 122: 1.79 -1.32 -1.73; O 133: -0.03 -1.78 2.32; O 118: 1.65 1.54 -1.92; O 99: -2.35 -2.16 0.13; O 135: -3.22 0.52 -0.56; Ga 33: -2.85 -1.10 -1.34; O 152: -1.60 -1.22 -2.67; O 129: 0.51 1.37 3.05; Zn 62: -2.36 -1.51 2.10; O 96: 1.73 2.94 0.78; O 128: -1.38 1.68 -2.80; O 132: 0.34 -3.67 -0.21; In 4: 1.39 -0.60 3.39; Ga 30: -2.38 2.43 1.72; In 19: 3.42 0.34 -1.87; In 11: -2.77 2.45 -1.31; In 12: 4.48 0.00 1.13; In 22: -1.80 0.31 -4.52", "about_this_form": ["In r²SCAN this form's highest filled level lies over the conduction edge or within 0.6 eV of it, so in a larger cell the band may take its electrons."], "electrons": "one more than O²⁻, OH⁻, H⁻ and H₂ need", "spin's_spread": {"r²SCAN": 0.057, "LAK": 0.052, "HSE06": 0.047}, "atom_with_the_most_spin_in_its_sphere": {"r²SCAN": "In 2", "LAK": "In 2", "HSE06": "In 2"}, "nuclei,_which_are_any_H_and_the_atoms_with_the_most_spin_or_contact_density": [{"nucleus": "¹¹⁵In of atom 2", "neighbours": "O at 2.19, 2.20, 2.22, 2.24 and 2.32 Å; nearest metal Zn at 3.05 Å", "from_the_defect_Å": 1.97, "in_the_perfect_film": "O at 2.06, 2.17, 2.17, 2.19, 2.26 and 2.33 Å; nearest metal Zn at 2.98 Å", "moved_from_there_Å": 0.15, "spin_in_s,_p_and_d": {"r²SCAN": "0.109 0.058 0.005", "LAK": "0.119 0.067 0.002", "HSE06": "0.129 0.059 0.006"}, "isotropic_coupling_MHz": {"r²SCAN": 3408, "LAK": 3467, "HSE06": 3670}, "principal_values_MHz": {"r²SCAN": [3343, 3347, 3534], "LAK": [3394, 3398, 3610], "HSE06": [3600, 3604, 3807]}}, {"nucleus": "¹⁷O of atom 122", "neighbours_(and_how_many_O_each_metal_has)": "In at 2.29 Å (6 O), Zn at 2.29 Å (4 O), In at 2.29 Å (5 O), In at 2.32 Å (5 O), In at 2.34 Å (6 O)", "from_the_defect_Å": 2.82, "in_the_perfect_film": "Zn at 2.14 Å (4 O), In at 2.28 Å (6 O), In at 2.30 Å (6 O), In at 2.33 Å (6 O), In at 2.42 Å (6 O)", "moved_from_there_Å": 0.13, "spin_in_s,_p_and_d": {"r²SCAN": "0.011 0.079 0.000", "LAK": "0.011 0.084 0.000", "HSE06": "0.012 0.081 0.000"}, "isotropic_coupling_MHz": {"r²SCAN": -96, "LAK": -98, "HSE06": -103}, "principal_values_MHz": {"r²SCAN": [-80, -81, -126], "LAK": [-83, -83, -127], "HSE06": [-86, -87, -136]}}, {"nucleus": "¹¹⁵In of atom 20", "neighbours": "O at 2.06, 2.18, 2.20, 2.27 and 2.29 Å; nearest metal Zn at 2.92 Å", "from_the_defect_Å": 2.08, "in_the_perfect_film": "O at 2.07, 2.12, 2.14, 2.20, 2.36 and 2.42 Å; nearest metal Zn at 2.82 Å", "moved_from_there_Å": 0.17, "spin_in_s,_p_and_d": {"r²SCAN": "0.028 0.022 0.008", "LAK": "0.028 0.025 0.008", "HSE06": "0.032 0.023 0.008"}, "isotropic_coupling_MHz": {"r²SCAN": 854, "LAK": 790, "HSE06": 898}, "principal_values_MHz": {"r²SCAN": [822, 826, 913], "LAK": [754, 758, 858], "HSE06": [864, 867, 963]}}, {"nucleus": "¹⁷O of atom 152", "neighbours_(and_how_many_O_each_metal_has)": "Ga at 1.83 Å (4 O), In at 2.20 Å (5 O), In at 2.26 Å (6 O), In at 2.42 Å (6 O)", "from_the_defect_Å": 3.34, "in_the_perfect_film": "Ga at 1.82 Å (4 O), In at 2.17 Å (6 O), In at 2.25 Å (6 O), In at 2.43 Å (6 O)", "moved_from_there_Å": 0.07, "spin_in_s,_p_and_d": {"r²SCAN": "0.005 0.044 0.000", "LAK": "0.005 0.047 0.000", "HSE06": "0.006 0.043 0.000"}, "isotropic_coupling_MHz": {"r²SCAN": -49.7, "LAK": -50.5, "HSE06": -52.4}, "principal_values_MHz": {"r²SCAN": [-40.9, -41.2, -67.1], "LAK": [-41.8, -41.9, -67.8], "HSE06": [-43.4, -43.8, -70.2]}}, {"nucleus": "¹¹⁵In of atom 12", "neighbours": "O at 2.12, 2.12, 2.13, 2.19, 2.49 and 2.52 Å; nearest metal Zn at 3.00 Å", "from_the_defect_Å": 4.62, "in_the_perfect_film": "O at 2.12, 2.13, 2.15, 2.16, 2.20 and 2.49 Å; nearest metal Zn at 2.98 Å", "moved_from_there_Å": 0.12, "spin_in_s,_p_and_d": {"r²SCAN": "0.003 0.001 0.001", "LAK": "0.003 0.001 0.001", "HSE06": "0.003 0.001 0.001"}, "isotropic_coupling_MHz": {"r²SCAN": 96.3, "LAK": 73.6, "HSE06": 80.3}, "principal_values_MHz": {"r²SCAN": [94.7, 95.0, 99.1], "LAK": [72.0, 72.2, 76.6], "HSE06": [78.8, 78.9, 83.3]}}, {"nucleus": "¹¹⁵In of atom 22", "neighbours": "O at 2.11, 2.14, 2.16, 2.23, 2.24 and 2.42 Å; nearest metal In at 3.13 Å", "from_the_defect_Å": 4.88, "in_the_perfect_film": "O at 2.11, 2.16, 2.17, 2.23, 2.25 and 2.43 Å; nearest metal In at 3.09 Å", "moved_from_there_Å": 0.04, "spin_in_s,_p_and_d": {"r²SCAN": "0.002 0.000 0.000", "LAK": "0.002 0.000 0.000", "HSE06": "0.002 0.000 0.000"}, "isotropic_coupling_MHz": {"r²SCAN": 74.0, "LAK": 53.5, "HSE06": 62.9}, "principal_values_MHz": {"r²SCAN": [73.6, 73.7, 74.8], "LAK": [53.1, 53.3, 54.2], "HSE06": [62.4, 62.5, 63.7]}}], "ESR_pattern's_standard_deviation_mT": {"whole": {"r²SCAN": 361.2, "LAK": 365.3, "HSE06": 388.2}, "without_the_nucleus_that_adds_most": {"r²SCAN": 89.7, "LAK": 82.4, "HSE06": 93.7}}, "run_times": ["r²SCAN single point with spin, and hyperfine couplings, in VASP (167 atoms): 2,721 s on 16 vCPUs (AMD EPYC).", "LAK single point with spin, and hyperfine couplings, in VASP (167 atoms): 1,872 s on 16 vCPUs (Intel Xeon).", "HSE06 single point with spin, and hyperfine couplings, in VASP (167 atoms): 3,862 s on 32 vCPUs (AMD EPYC)."]}